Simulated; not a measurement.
{"formula": "C7H8N2", "space_group": "I-4", "property": "relaxed structure and formation energy", "method": {"name": "r²SCAN+rVV10", "program": "dft", "known_error": "On molecular and organic crystals with hydrogen in our tests, none with a Hubbard U, it put 14 formation energies 0.1 eV per atom below their measured enthalpies, and made volumes 5% too small, on average. Its competing phases and elements may have used any of our builds. Put on one zero, their energies agreed within 0.13 meV per atom in nine of ten, but about one magnetic run in fifty ended in another state."}, "notes": ["The hull is built from a list of measured and predicted phases of these elements, in the same method. Most of those were relaxed by a learned potential and then loosely by DFT, which in a few left the potential's cell as it was.", "The formation energy leaves out zero-point energy, which matters with so much hydrogen, and in our tests those of compounds rich in N–H bonds lay 0.06 to 0.19 eV per atom below their measured enthalpies.", "The cohesive energy is relative to free atoms, and not to free molecules.", "An organic compound can lie far above the hull and still keep, since its bonds change only over high barriers.", "The groups are judged by their atoms' distances, and leave out bonds to metals.", "A label such as C1 counts that element's sites, in the structure's order.", "The formation energy is relative to graphite, H₂ molecules and N₂ molecules.", "Our list of phases has no other structure of this formula, so none was compared.", "In a crystal of molecules, the gap in r²SCAN+rVV10 was typically 35 to 45% narrower than by G₀W₀ in our tests."], "values": {"formation_energy_eV_per_atom": -0.064, "energy_above_hull_meV_per_atom": 145, "cohesive_energy_eV_per_atom": 4.9, "band_gap_eV": 3.71, "gap_is_direct": true, "least_direct_gap_eV": 3.71, "density_g_per_cm3": 1.32, "volume_Å3_per_atom": 8.87, "magnetic_order": "none", "covalent_groups_of_non_metals_per_formula_unit": {"C7H8N2": 1}, "dimensions_of_bonding": 0, "is_polar": false, "nearest_neighbours_Å": {"H–N": 1.02, "C–H": 1.08, "C–N": 1.31, "C–C": 1.39}, "neighbours": {"C1, C2, C3, C6 and C7": "1 H at 1.08 Å and 2 C at 1.39 to 1.40 Å (C–C–C 120°)", "C4": "2 N at 1.31 and 1.35 Å (124° apart) and 1 C at 1.48 Å", "C5": "3 C (2 at 1.40 and 1 at 1.48 Å)", "H1, H4, H5, H7 and H8": "1 C at 1.08 Å", "H2": "1 N at 1.02 Å, facing 1 N at 1.98 Å (N–H···N 166°)", "H3": "1 N at 1.02 Å, facing 1 N at 2.63 Å (N–H···N 146°)", "H6": "1 N at 1.02 Å, facing 1 N at 2.02 Å (N–H···N 151°)", "N1": "2 H at 1.02 Å (117° apart) and 1 C at 1.35 Å", "N2": "1 H at 1.02 Å and 1 C at 1.31 Å"}, "lowest_mixture_of_other_formulas": [{"formula": "NH3", "space_group": "P2_13", "share_of_atoms": 0.471, "formation_energy_eV_per_atom": -0.365, "structure_is_from": "the Materials Project"}, {"formula": "C", "share_of_atoms": 0.382}, {"formula": "CH4", "space_group": "I-43m", "share_of_atoms": 0.147, "formation_energy_eV_per_atom": -0.258, "structure_is_from": "the Materials Project"}], "energy_above_that_mixture_meV_per_atom": 145}, "structure": {"cell": {"a": 15.231, "c": 5.197}, "sites": [["C", "8g", 0.0868, 0.2102, 0.1549], ["C", "8g", 0.0817, 0.8567, 0.6305], ["C", "8g", 0.0975, 0.1198, 0.1665], ["C", "8g", 0.1151, 0.3608, 0.3213], ["C", "8g", 0.1221, 0.264, 0.3464], ["C", "8g", 0.1348, 0.8221, 0.4378], ["C", "8g", 0.1674, 0.2254, 0.5513], ["H", "8g", 0.0111, 0.848, 0.6212], ["H", "8g", 0.0241, 0.6247, 0.9813], ["H", "8g", 0.0396, 0.596, 0.3949], ["H", "8g", 0.0518, 0.24, -0.004], ["H", "8g", 0.0711, 0.0791, 0.0139], ["H", "8g", 0.1166, 0.6269, 0.7837], ["H", "8g", 0.1057, 0.7865, 0.2789], ["H", "8g", 0.1966, 0.266, 0.6999], ["N", "8g", 0.0909, 0.6283, 0.965], ["N", "8g", 0.0986, 0.3935, 0.0944]], "relaxed_in": "r²SCAN+rVV10", "before_relaxation": {"source": "a measured one from the Crystallography Open Database", "space_group": "I-4", "cell": {"a": 15.735, "c": 5.28}, "sites": [["C", "8g", 0.0842, 0.2142, 0.1632], ["C", "8g", 0.091, 0.86, 0.631], ["C", "8g", 0.0938, 0.1271, 0.1738], ["C", "8g", 0.1131, 0.36, 0.3199], ["C", "8g", 0.1207, 0.2661, 0.3436], ["C", "8g", 0.1418, 0.8239, 0.4483], ["C", "8g", 0.1663, 0.2293, 0.5408], ["H", "8g", 0.031, 0.854, 0.617], ["H", "8g", 0.04, 0.626, 0.968], ["H", "8g", 0.053, 0.595, 0.394], ["H", "8g", 0.055, 0.24, 0.026], ["H", "8g", 0.072, 0.088, 0.033], ["H", "8g", 0.116, 0.623, 0.827], ["H", "8g", 0.118, 0.792, 0.303], ["H", "8g", 0.19, 0.266, 0.668], ["N", "8g", 0.0936, 0.6243, 0.9688], ["N", "8g", 0.098, 0.3917, 0.0984]]}}, "measured": ["Measured at 298 K: a = 15.735 Å and c = 5.280 Å (Barker et al., Acta Crystallographica C, 1996; COD 2005512). The relaxed volume is 7.8% smaller. In the measured cell, the relaxed fractional coordinates put every atom but H within 0.16 Å of its measured place, and every H within 0.33 Å. A measured place of H is often rough, above all where it was found with X-rays, which hardly see H and put it too near the atom that it is bonded to."], "notes_on_the_results": {"notes": ["DFT reaches this structure both by itself and after a learned potential has taken the relaxation's first steps. No distortion of lower symmetry was looked for, except any that an order of spins or orbitals brings, so the crystal may be unstable against one.", "Its volume ends 8% smaller than in the measured structure from which it began. The calculation leaves out thermal and zero-point expansion.", "The strongest bonds, judged by their lengths, form separate C₇H₈N₂ groups, and the shortest contact between those is H–N at 1.98 Å. Between atoms other than H it is N–N at 2.95 Å.", "No moments survive from a start with parallel spins.", "The band gap is direct, at a point near k = (1, 0, 0.11). The conduction bands are as low at a point near k = (1, 0, 0.4), to within 0.01 eV. Here k is in the reciprocal axes of the conventional cell."]}, "run_times": {"relaxation_and_ground_state": ["The learned potential PET-MAD, first guess at the structure, which DFT may not use (68 atoms): 25 s on 4 vCPUs (Intel Xeon).", "r²SCAN+rVV10 single point, 2 runs (68 atoms, 12 k-points, spin-polarised): 10 to 11 s each on 16 vCPUs (AMD EPYC).", "r²SCAN+rVV10 relaxation, 4 runs (68 atoms): from 19 s (12 k-points, 8 steps) to 35 s (12 k-points, 11 steps) on 16 vCPUs (Intel Xeon), summing to 1.8 min.", "r²SCAN+rVV10 single point with band energies, 2 runs (68 atoms, 24 k-points): 12 s (bands at 24 k-points) and 23 s (bands at 26 k-points) on 16 vCPUs.", "Together these used 45 vCPU-minutes."]}}